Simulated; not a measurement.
{"formula": "SrCuScS3", "space_group": "Cmcm", "property": "point defect", "of": {"defect": "Li on Sr's site"}, "method": {"name": "HSE06 supercell at one k-point, with the atoms held where r²SCAN left them after a search in PBEsol, and corrected for its size", "program": "VASP 6.6.1, with our DFT code for the band gap and the permittivities, and pydefect 0.10.1 for the correction"}, "notes": ["Charges from +1 to −1 were calculated, in a supercell of 60 atoms whose images lie 9.7 Å apart. There, at one mean-value k-point, away from Γ, VASP relaxed nine defect structures with PBEsol, and then, with r²SCAN, the best at each charge that the defect held. A relaxation stops, often at its first step in the second functional, once it is predicted to gain under 4 meV more in the first or 8 meV in the second, and that gain is counted. One that runs out of steps may have up to 50 meV left. The size correction (after Kumagai and Oba) uses a static permittivity of 13 to 21 by axis.", "Only the nearest neighbours are listed, so longer bonds may be left out.", "A shallow level's depth isn't the hybrid's own, since the model takes its mass and permittivity from the study in r²SCAN.", "The remaining notes are on the crystal's structure and ground state.", "r²SCAN puts Cu's and Ag's filled d levels too high, so such a compound's gap is typically 0.6 to 1.1 eV too narrow, and can close."], "caution": "Some of these results are doubtful; see the notes after them.", "structure": {"cell": {"a": 3.827, "b": 12.906, "c": 9.744}, "sites": [["Sr", "4c", 0, 0.2522, 0.25], ["Cu", "4c", 0, 0.5292, 0.25], ["Sc", "4a", 0, 0, 0], ["S", "4c", 0, 0.9275, 0.25], ["S", "8f", 0, 0.3679, 0.5587]], "relaxed_in": "r²SCAN", "starting_structure": "a calculated one, made by putting other elements into a structure from the Materials Project or the Crystallography Open Database and relaxing it with the learned potential PET-OMat"}, "values": {"host_band_gap_eV": 1.89, "stable_charges": [0, -1], "transition_levels": [{"charges": "0/-1", "above_valence_band_eV": 0.03, "below_conduction_band_eV": 1.86, "kind": "shallow acceptor"}]}, "ground_state": {"method": "r²SCAN", "program": "our DFT code", "energy_above_hull_meV_per_atom": 0, "magnetic_order": "none"}, "notes_on_the_results": {"notes": ["VASP then ran HSE06 on two of the defect's structures and on the perfect cell, with the atoms held. Those are the states that were stable in r²SCAN or might become so, and the hybrid hasn't tested any other charge. The valence-band top is the perfect cell's highest level, moved by r²SCAN's step from its k-point to the true top, and the gap of 1.9 eV is HSE06's by our DFT code.", "As the Fermi level rises through the gap, the defect's charge goes from 0 to −1. (0/−1) is shallow: no deeper state of its hole was found, and a hydrogen-like model with a calculated band mass of 0.68 free-electron masses binds it by roughly 0.031 eV. No positive state was found to be stable in the gap.", "Counting from the valence-band top, the study from r²SCAN's energies, in the same gap, has (0/−1) shallow, about 0.031 eV from the valence-band top by a hydrogen-like model.", "At a charge of −1, it has 5 S at 2.39 to 3.03 Å and 1 Cu at 3.66 Å, where Sr had 8 S at 2.96 to 3.36 Å and 3 Cu at 3.46 to 3.57 Å (of which 2 Cu are now 3.73 Å away and 3 S are now 3.99 to 4.36 Å away), and lies 1.1 Å off the site.", "In HSE06 some of the charge is in a band at a charge of 0, so that state is left out.", "These further numbers aren't settled. A state at a charge of 0 isn't counted, since some of the charge is in a band. If it is counted, then by HSE06's own states, at 0 and −1, (0/−1) lies 0.01 eV above the valence-band top. The energy of so spread a hole depends on the cell. At its one k-point, the perfect crystal's highest filled level lies 0.21 eV below the valence-band top, and the hole gains up to 0.11 eV by exchange with itself."], "on_the_method": {"known_error": "Only two deep acceptors' levels were checked, which were 0.06 and 0.13 eV deeper than measured."}}, "run_times": {"this_property": ["Our DFT code, r²SCAN single point (12 atoms, 48 k-points): 9 s on 4 vCPUs (Intel Xeon).", "Our DFT code, HSE06 single point with band energies (12 atoms, 96 k-points, bands at 1 k-point): 73 s on 16 vCPUs (AMD EPYC).", "Our DFT code, r²SCAN single point with band energies (12 atoms, 96 k-points, bands at 4 k-points): 16 s on 4 vCPUs (Intel Xeon).", "Our DFT code, r²SCAN DFPT Γ-point phonons, permittivity and Born charges with their ground state (12 atoms, 96 k-points, further k-points of its own for the field's response): 53 s on 16 vCPUs (AMD EPYC).", "pydefect, finite-size charge corrections, 10 runs: 2 to 4 s each on 4 vCPUs, summing to 29 s.", "Its runs, timed or not, include those on the perfect crystal, and the semilocal search for the defect's structures."]}}